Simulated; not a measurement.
{"formula": "NaCr2ThO8", "space_group": "I-4m2", "property": "relaxed structure and formation energy", "method": {"name": "r²SCAN+U (U = 1 eV on Cr)", "program": "our DFT code", "known_error": "On oxides and halides with a U in our tests, it missed measured formation enthalpies by 0.03 eV per atom and volumes by 1% on average. Its competing phases and elements may have used any of our builds. Put on one zero, their energies agreed within 0.13 meV per atom in nine of ten, but about one magnetic run in fifty ended in another state."}, "notes": ["A learned potential took the relaxation's first steps, and DFT finished it. No distortion of lower symmetry was looked for, except any that an order of spins or orbitals brings, so the crystal may be unstable against one.", "The values with spin–orbit coupling rest on a further run, with no atom moved and the spins started along c. All the others leave it out. In our tests on ThN and ThTe, the coupling raised the formation energy by 0.01 eV per atom in our DFT code, but by 0.06 and 0.03 in VASP.", "The hull is built from a list of measured and predicted phases of these elements, in the same method. Most of those were relaxed by a learned potential and then loosely by DFT, which in a few left the potential's cell as it was.", "The energies of the metals with a U, and of O₂, F₂ and Cl₂, each have a shift that is fitted to measured formation enthalpies.", "A label such as Cr1 counts that element's sites, in the structure's order.", "The formation energy is relative to bcc Na, Cr's fitted energy, fcc Th and O₂'s fitted energy.", "Our list of phases has no other structure of this formula, so none was compared.", "Thorium has no stable isotope, so this crystal is radioactive.", "Its gap is called direct or indirect in the zone of the magnetic cell, which is twice as large as the crystal's primitive cell and folds its bands.", "r²SCAN+U can choose the wrong magnetic order, or give one to a crystal that really has none."], "caution": "Some of these results are doubtful; see the notes after them.", "structure": {"cell": {"a": 7.187, "c": 6.429}, "sites": [["Na", "2a", 0, 0, 0], ["Cr", "2b", 0, 0, 0.5], ["Cr", "2c", 0, 0.5, 0.25], ["Th", "2d", 0, 0.5, 0.75], ["O", "8i", 0.1873, 0, 0.3403], ["O", "8i", 0.3229, 0, 0.9113]], "relaxed_in": "r²SCAN+U (U = 1 eV on Cr)", "before_relaxation": {"source": "a calculated one from the Alexandria database", "space_group": "I-4m2", "cell": {"a": 7.31, "c": 6.482}, "sites": [["Na", "2a", 0, 0, 0], ["Cr", "2b", 0, 0, 0.5], ["Cr", "2c", 0, 0.5, 0.25], ["Th", "2d", 0, 0.5, 0.75], ["O", "8i", 0.1927, 0, 0.3459], ["O", "8i", 0.3233, 0, 0.9122]]}}, "values": {"formation_energy_eV_per_atom": -2.439, "energy_above_hull_meV_per_atom": 19, "band_gap_eV": 0.58, "gap_is_direct": false, "least_direct_gap_eV": 0.65, "density_g_per_cm3": 4.87, "volume_Å3_per_atom": 13.84, "magnetic_order": "antiferromagnetic", "kind_of_order_is_decided_in_this_method": true, "net_moment_μB_per_formula_unit": 0.0, "formation_energy_with_spin_orbit_eV_per_atom": -2.44, "band_gap_with_spin_orbit_eV": 0.57, "dimensions_of_bonding": 3, "is_polar": false, "nearest_neighbours_Å": {"Cr–O": 1.64, "Th–O": 2.32, "Na–O": 2.39}, "neighbours": {"Na": "8 O (4 at 2.39 and 4 at 2.57 Å) [distorted NaO₈ triangular dodecahedron]", "Cr1": "4 O at 1.69 Å [CrO₄ tetrahedron, angles 105 to 112°]", "Cr2": "4 O at 1.64 Å [CrO₄ tetrahedron, angles 102 to 114°]", "Th": "8 O (4 at 2.32 and 4 at 2.52 Å) [distorted ThO₈ triangular dodecahedron]", "O1": "1 Cr at 1.69 Å, 1 Th at 2.32 Å and 1 Na at 2.57 Å", "O2": "1 Cr at 1.64 Å, 1 Na at 2.39 Å and 1 Th at 2.52 Å"}, "shortest_distances_of_other_pairs_Å": {"Na–Cr": 3.21, "Cr–Th": 3.21, "Na–Th": 3.94, "Cr–Cr": 3.94}, "lowest_mixture_of_other_formulas": [{"formula": "NaCr3O8", "space_group": "C2/m", "share_of_atoms": 0.5, "formation_energy_eV_per_atom": -1.916, "structure_is_from": "the Materials Project"}, {"formula": "ThO2", "space_group": "Fm-3m", "share_of_atoms": 0.25, "formation_energy_eV_per_atom": -4.293, "structure_is_from": "the Materials Project"}, {"formula": "Na2Cr2O7", "space_group": "P-1", "share_of_atoms": 0.229, "formation_energy_eV_per_atom": -1.862, "structure_is_from": "the Materials Project"}, {"formula": "O2", "share_of_atoms": 0.021}], "energy_above_that_mixture_meV_per_atom": 19}, "repeats": [{"of": "relaxation and ground state", "report": ["VASP relaxed NaCr₂ThO₈ again in r²SCAN+U, from our DFT code's structure and magnetic order, with VASP's own PAW files. Our DFT code's values are in brackets.", "It has space group I-4m2, with a = 7.189 Å (7.187 Å), c = 6.429 Å (6.429 Å), and no atom shifted by more than 0.003 Å within the cell.", "Formation energy: −2.443 eV per atom (−2.439).", "Volume: 13.84 Å³ per atom (13.84).", "Gap: 0.68 eV (0.58).", "Largest site moment: 0.74 μB (0.73).", "VASP's U acts within its atomic spheres, on other orbitals than our DFT code's, so the codes differ more than they would without a U. VASP's fitted energies for Cr and O were matched to our DFT code's results, so the formation energies agree partly by construction.", "The repeat ended in the magnetic order that it was started in.", "VASP can't search for the lowest filling of the d orbitals, so it was started from the one that our DFT code found, and kept that. Started from free atoms instead, it finds the same filling."], "run_times": {"this_calculation": ["The learned potential PET-OMat, finite-difference Hessian to precondition DFT's relaxation (24 atoms): 9 s on 4 vCPUs (AMD EPYC)."]}}], "notes_on_the_results": {"notes": ["Through its 8 O, Na shares edges with 2 Cr and 4 Th, and corners with 4 Cr. Through its 4 O, Cr1 shares edges with 2 Na, and corners with 4 Th. Through its 4 O, Cr2 shares edges with 2 Th, and corners with 4 Na. Through its 8 O, Th shares edges with 4 Na and 2 Cr, and corners with 4 Cr.", "Occupations of the d shells' natural orbitals, out of 1 for each spin, with U = 1 eV on Cr: Cr1, majority 0.93, 0.42 × 3, 0.37 and minority 0.38 × 2, 0.36, 0.33, 0.27; Cr2, 0.45 × 2, 0.44, 0.43, 0.41 in both spins.", "The electrons with a U may settle in several states, and this is the lowest that a search found in this cell.", "In our tests on oxides of tetravalent or pentavalent Cr, so narrow a gap in r²SCAN with a U was typically a quarter of HSE06's. So it may be several times too narrow, though the only one that we could set against measurement was too wide."]}, "run_times": {"relaxation_and_ground_state": ["The learned potential PET-OMat, first guess at the structure, which DFT may not use (12 atoms): 8 s on 4 vCPUs (AMD EPYC).", "Our DFT code, r²SCAN+U single point, 16 runs: from 12 s (12 atoms, 5×5×5 k-mesh, light settings) to 49 s (24 atoms, 48 k-points, spin-polarised, light settings) on 4 vCPUs, summing to 6.5 min.", "Our DFT code, r²SCAN+U single point, 6 runs (spin-polarised): from 14 s (24 atoms, 108 k-points, light settings) to 25 s (48 atoms, 3×3×3 k-mesh, light settings) on 16 vCPUs, summing to 1.8 min.", "Our DFT code, r²SCAN+U search for the lowest filling of the orbitals, 2 runs (spin-polarised, light settings): 46 s (24 atoms, 8 k-points) and 81 s (12 atoms, 3×3×3 k-mesh) on 4 vCPUs.", "Our DFT code, r²SCAN+U relaxation, 2 runs (12 atoms): 8 s (6×6×6 k-mesh, 2 steps) and 22 s (5×5×5 k-mesh, spin-polarised, 6 steps) on 16 vCPUs (Intel Xeon).", "Our DFT code, r²SCAN+U relaxation (12 atoms, 5×5×5 k-mesh, 7 steps): 23 s on 4 vCPUs (AMD EPYC).", "Our DFT code, r²SCAN+U single point with band energies, 3 runs (24 atoms, spin-polarised): from 11 s (36 k-points, bands at 12 k-points) to 30 s (108 k-points, bands at 62 k-points) on 16 vCPUs (AMD EPYC), summing to 58 s.", "Our DFT code, r²SCAN+U+SOC single point with band energies (24 atoms, 36 k-points, bands at 12 k-points): 44 s on 16 vCPUs (Intel Xeon).", "Together these used 1.7 vCPU-hours."]}}